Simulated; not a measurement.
{"formula": "Ag2PbInBr8", "space_group": "P2/m", "property": "relaxed structure and formation energy", "method": {"name": "r²SCAN+rVV10", "program": "dft", "known_error": "On compounds with a large volume per atom in our tests, it missed measured formation enthalpies by 0.06 eV per atom and volumes by 1.7% on average. Its competing phases and elements may have used any of our builds. Put on one zero, their energies agreed within 0.13 meV per atom in nine of ten, but about one magnetic run in fifty ended in another state."}, "notes": ["A learned potential took the relaxation's first steps, and DFT finished it. No distortion of lower symmetry was looked for, except any that an order of spins or orbitals brings, so the crystal may be unstable against one.", "The values with spin–orbit coupling rest on a further run, with no atom moved and the spins started along c. All the others leave it out. In our tests on four compounds of Pb, formation energies lay 0.12 eV per atom below measured enthalpies on average without the coupling, and 0.03 below with it.", "The hull is built from a list of measured and predicted phases of these elements, in the same method. Most of those were relaxed by a learned potential and then loosely by DFT, which in a few left the potential's cell as it was.", "In our tests the cohesive energies of 22 transition metals missed by 0.4 eV per atom on average, and a compound carries its elements' errors in proportion.", "Without spin–orbit coupling, which lowers free atoms of Tl, Pb, Bi and Po, the cohesive energy is too high.", "The states at the Fermi level are averaged over about 0.1 eV.", "A label such as Br1 counts that element's sites, in the structure's order.", "Our list of phases has no other structure of this formula, so none was compared.", "Without a U, r²SCAN+rVV10 can turn an insulating oxide or halide with moments into a metal.", "r²SCAN+rVV10 can give a metal moments that are too large, or that the real one lacks, and can choose the wrong order."], "caution": "Some of these results are doubtful; see the notes after them.", "values": {"formation_energy_eV_per_atom": -0.7, "energy_above_hull_meV_per_atom": 54, "cohesive_energy_eV_per_atom": 2.69, "band_gap_eV": 0.0, "states_at_fermi_level_per_eV_per_atom": 0.44, "unenhanced_sommerfeld_coefficient_mJ_per_K2_per_mol_of_atoms": 1.03, "density_g_per_cm3": 5.39, "volume_Å3_per_atom": 30.19, "magnetic_order": "ferromagnetic", "kind_of_order_is_decided_in_this_method": false, "net_moment_μB_per_formula_unit": 0.76, "formation_energy_with_spin_orbit_eV_per_atom": -0.675, "band_gap_with_spin_orbit_eV": 0.0, "dimensions_of_bonding": 3, "is_polar": false, "nearest_neighbours_Å": {"In–Br": 2.68, "Ag–Br": 2.69, "Pb–Br": 2.92}, "neighbours": {"Ag": "6 Br (2 at 2.69, 2 at 2.74 and 2 at 3.00 Å) [AgBr₆ octahedron, uneven bonds, angles 78 to 99°]", "Pb": "6 Br (2 at 2.92 and 4 at 2.97 Å) [PbBr₆ octahedron, angles 81 to 99°]", "In": "6 Br (4 at 2.68 and 2 at 2.77 Å) [InBr₆ octahedron]", "Br1": "2 Ag at 2.69 Å and 1 Pb at 2.92 Å", "Br2": "2 Ag at 2.74 Å and 1 In at 2.77 Å", "Br3": "1 In at 2.68 Å, 1 Pb at 2.97 Å and 1 Ag at 3.00 Å"}, "lowest_mixture_of_other_formulas": [{"formula": "Ag3Br4", "space_group": "C2/m", "share_of_atoms": 0.389, "formation_energy_eV_per_atom": -0.397, "structure_is_by_analogy": true}, {"formula": "InBr3", "space_group": "C2/m", "share_of_atoms": 0.333, "formation_energy_eV_per_atom": -1.007, "structure_is_from": "the Materials Project"}, {"formula": "PbBr2", "space_group": "Pnma", "share_of_atoms": 0.25, "formation_energy_eV_per_atom": -1.055, "structure_is_from": "the Materials Project"}, {"formula": "Br2", "share_of_atoms": 0.028}], "energy_above_that_mixture_meV_per_atom": 54}, "structure": {"cell": {"a": 6.45, "b": 8.225, "c": 6.846, "beta": 93.83}, "sites": [["Ag", "2i", 0, 0.2544, 0], ["Pb", "1g", 0.5, 0, 0.5], ["In", "1h", 0.5, 0.5, 0.5], ["Br", "2m", 0.2258, 0, 0.1422], ["Br", "2n", 0.2428, 0.5, 0.159], ["Br", "4o", 0.2603, 0.2747, 0.6542]], "relaxed_in": "r²SCAN+rVV10", "before_relaxation": {"source": "a calculated one from the Alexandria database", "space_group": "P2/m", "cell": {"a": 6.808, "b": 8.313, "c": 7.168, "beta": 96.94}, "sites": [["Ag", "2i", 0, 0.2521, 0], ["Pb", "1g", 0.5, 0, 0.5], ["In", "1h", 0.5, 0.5, 0.5], ["Br", "2m", 0.2216, 0, 0.1404], ["Br", "2n", 0.2244, 0.5, 0.1602], ["Br", "4o", 0.2807, 0.2766, 0.6502]]}}, "notes_on_the_results": {"notes": ["Through its 6 Br, Ag shares edges with 2 Ag, and corners with 4 Pb and 4 In. Through its 6 Br, Pb shares edges with 2 In, and corners with 8 Ag. Through its 6 Br, In shares edges with 2 Pb, and corners with 8 Ag.", "The crystal's strongest bonds, judged by their lengths, formed layers before its relaxation, and now form a three-dimensional network. A bond that joins them, Ag–Br, has shortened from 3.34 to 3.00 Å.", "The formation energy is relative to fcc Ag, fcc Pb, fcc In and solid Br₂.", "The magnetic order is undecided, since a rougher run with opposed spins, which are slight within the atomic spheres, ended near or below parallel spins and wasn't followed up.", "Its Fermi level lies about 0.2 eV below a gap of about 1.6 eV, with 1 hole between them for every 12 atoms.", "Its states at the Fermi level have no value with spin–orbit coupling, since the ground state and the further runs with it and without it don't all have the same net moment, which may or may not be the coupling's doing."]}, "run_times": {"relaxation_and_ground_state": ["The learned potential PET-MAD, first guess at the structure, which DFT may not use (12 atoms): 9 s on 4 vCPUs (AMD EPYC).", "r²SCAN+rVV10 single point, 2 runs (12 atoms): 20 s (60 k-points, light settings) and 49 s (36 k-points, spin-polarised) on 4 vCPUs (Intel Xeon).", "r²SCAN+rVV10 single point, 11 runs: from 6 s (24 atoms, 30 k-points, spin-polarised, light settings) to 53 s (12 atoms, 240 k-points, spin-polarised) on 16 vCPUs, summing to 2.9 min.", "r²SCAN+rVV10 relaxation (12 atoms, 96 k-points, spin-polarised, 8 steps): 59 s on 16 vCPUs (Intel Xeon).", "r²SCAN+rVV10 single point with band energies, 2 runs (12 atoms, 240 k-points, spin-polarised): 33 s (bands at 24 k-points) and 50 s (bands at 204 k-points) on 16 vCPUs (Intel Xeon).", "r²SCAN+rVV10 single point with density of states (12 atoms, 60 k-points, 480-point k-mesh for the density of states, spin-polarised): 25 s on 16 vCPUs (Intel Xeon).", "r²SCAN+rVV10+SOC single point with density of states (12 atoms, 60 k-points, 480-point k-mesh for the density of states): 64 s on 16 vCPUs (Intel Xeon).", "Together these used 1.9 vCPU-hours."]}}